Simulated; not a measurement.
{"material": "amorphous SiO₂/largely crystalline HfO₂ with an oxide layer of 50% Dy and 50% Nd", "family": "dipole layers between amorphous silica and largely crystalline hafnia", "design": {"dopant": "Dy", "codopant": "Nd", "share": 50}, "added_cations_1e14_per_cm2": {"Dy": 3.63, "Nd": 3.63}, "method": "Learned potentials made this structure. NEP89 quenched the two films, and PET-MAD relaxed them, and then, with every mass set to 25 u, melted the middle of the stack at 5000 K, held it at 3200 K for 4.5 ps, cooled it to 1400 K in 9 ps and then to 100 K, and relaxed it. r²SCAN in our DFT code at 500 eV (PAW, Γ point, dipole correction) then relaxed it for up to 12 steps, towards 0.12 eV/Å. Atoms tagged 0 stayed where the potentials put them, and those tagged 2 moved as one body. The undoped stacks' and crystalline oxides' values were calculated beforehand in our DFT code, with the same PAW files. A threshold shift is the vacuum step of a blank, which is the same stack with a layer of HfO₂, less this stack's. The learned potential is poor for open 4f shells, so it melted Y in place of Dy, and only the DFT relaxation tells the two apart. There Dy is trivalent, with its 4f electrons held in the core, so their levels are left out of the gap. The learned potential is poor for open 4f shells, so it melted La in place of Nd, and only the DFT relaxation tells the two apart. There Nd is trivalent, with its 4f electrons held in the core, so their levels are left out of the gap.", "check_against_measurements": "This method missed its check: for six elements, differences between mean shifts were 0.32 V off, where 0.25 was allowed and predicting no change gives 0.44. That supports a large change's direction, and not its size. The other quantities are unchecked. Measured with Dy alone, in other stacks: about −0.25 V from a 1 nm cap, of which an unknown share reached the interface (Van Elshocht et al., Journal of Vacuum Science and Technology B 27, 209, 2009). No measured shift was compared for Nd.", "limits": "There is no silicon channel, gate metal or fixed charge, and the layer was put at the interface by hand. The potentials have no explicit long-range electrostatics. PET-MAD's energies favour large dipoles more than r²SCAN's do, so it probably exaggerates differences between layers. The slab's free faces can set its gap. The melt's height is fixed by an assumed volume for each oxide, which the added thickness mostly repeats.", "note": "This is one small glass. Its step scatters from glass to glass by 0.6 to 1.2 V, depending on the layer, so only the mean of many is a prediction. A state's shares are as our DFT code divides it among the atoms, and another division would give other shares.", "caution": "Some of these results are doubtful; see the notes after them.", "zero_of_the_shifts": "The blank only adds HfO₂ to HfO₂, which should shift nothing, yet its vacuum step lies 0.26 ± 0.05 V from that of the stack with no layer, for an unknown cause. So the zero of these shifts is unsure by about that much, and those from the blank were mostly more negative than the measured ones.", "threshold_shift_of_all_cells_V": {"mean": -0.592, "standard_error": 0.069, "cells": 128, "mean_from_the_stack_with_no_layer": -0.327}, "r2SCAN": {"vacuum_step_hafnia_less_silica_eV": -0.804, "slab_gap_eV": 4.238, "highest_filled_state_shares": {"Si": 0.0, "O": 0.95, "Hf": 0.05, "Dy": 0.0, "Nd": 0.0}, "lowest_empty_state_shares": {"Si": 0.07, "O": 0.6, "Hf": 0.13, "Dy": 0.03, "Nd": 0.17}, "threshold_shift_V": -0.979, "largest_force_left_eV_per_angstrom": 0.077, "dopants": {"Dy": {"effective_coordination_number": 6.14, "oxygen_bond_angstrom": 2.314, "share_of_its_oxygens_on_Si": 0.48, "share_of_its_oxygens_on_Hf": 0.65}, "Nd": {"effective_coordination_number": 5.37, "oxygen_bond_angstrom": 2.417, "share_of_its_oxygens_on_Si": 0.75, "share_of_its_oxygens_on_Hf": 0.25}}, "Si_O_Si_bridges": 38, "oxygens_on_one_Si": 20, "O_O_bonds": 0}, "structure_from_the_learned_potentials": {"cell_angstrom": [10.5, 10.5, 29.0], "elements": "Si Si Si O O Si O Si O O O O O Si O Si O Si O O O Si O O Si O O O O O Si Si Si O Si Si O Si O O O O Si O Si O O O O O Si Si O O O Si Si O O O Si O O Si O O O O O O O O O O Hf O Hf Hf Hf O O Hf O O O O O O Hf Hf O Hf Hf O O Hf Hf O O Hf Hf Hf O O O Hf O Hf O Hf Hf O O O O O Hf O O Hf O O O O O O O O O O Hf O O O O O Hf O O Hf O O O Hf O Dy Dy O Nd O O Nd O O O O O O O Dy Dy Nd O Nd", "tags": "01111111100001010101110111110010001100111110011111000000000100001001011121112222112112211221212212122121211122121112112211112121121122212122222111111111111111111111", "positions_angstrom": [[6.223, 4.49, 6.394], [6.42, 4.255, 9.508], [8.606, 2.436, 10.505], [4.784, 5.354, 12.627], [1.345, 0.357, 15.746], [1.319, 5.687, 10.673], [0.937, 4.994, 9.255], [0.522, 9.935, 19.209], [0.4, 5.667, 12.007], [4.187, 0.811, 5.744], [7.568, 8.087, 5.845], [6.368, 3.982, 7.922], [7.666, 4.291, 5.646], [5.42, 5.826, 14.081], [9.73, 7.758, 7.326], [3.878, 10.372, 11.334], [4.166, 2.169, 7.938], [6.785, 9.33, 11.733], [9.373, 4.705, 7.581], [2.574, 7.411, 13.22], [3.084, 0.406, 12.625], [5.489, 1.431, 14.759], [4.89, 8.663, 6.199], [3.409, 8.483, 15.979], [0.636, 1.773, 15.382], [4.944, 4.236, 10.188], [0.431, 9.401, 11.289], [7.055, 10.49, 10.658], [3.679, 10.112, 8.037], [10.27, 10.38, 7.054], [7.514, 0.17, 9.116], [9.988, 9.17, 8.068], [6.169, 7.696, 6.654], [6.127, 0.39, 8.219], [6.27, 7.128, 9.723], [4.297, 5.433, 11.062], [9.416, 6.224, 5.297], [9.2, 7.764, 5.792], [9.786, 3.391, 9.98], [2.742, 4.996, 11.17], [7.787, 9.327, 12.978], [1.652, 7.199, 10.296], [1.465, 8.785, 10.225], [8.571, 9.499, 8.745], [10.389, 3.931, 8.593], [5.23, 10.33, 15.01], [8.447, 1.471, 9.198], [7.064, 5.733, 9.66], [2.961, 9.358, 10.506], [0.843, 3.221, 16.117], [9.216, 4.729, 5.95], [3.746, 9.859, 6.417], [6.428, 7.874, 8.278], [5.076, 3.48, 5.789], [2.205, 9.547, 5.877], [0.645, 10.102, 5.721], [0.906, 2.618, 6.051], [0.977, 9.071, 8.688], [0.717, 1.18, 5.249], [7.222, 3.278, 10.494], [3.995, 2.358, 6.318], [5.842, 6.102, 6.356], [2.51, 2.918, 5.926], [4.596, 0.791, 8.7], [4.406, 0.987, 10.288], [0.59, 2.769, 7.671], [10.373, 3.712, 5.375], [6.891, 1.908, 15.407], [10.183, 8.895, 5.026], [4.741, 6.797, 10.277], [5.143, 9.509, 12.016], [5.49, 7.451, 14.316], [9.704, 4.656, 22.152], [1.625, 6.191, 15.615], [3.445, 6.459, 16.618], [10.094, 6.968, 17.498], [0.955, 0.52, 22.445], [6.204, 8.429, 23.542], [2.7, 3.182, 23.544], [6.204, 9.903, 22.153], [4.293, 5.772, 20.314], [10.034, 2.541, 19.976], [6.203, 1.93, 21.959], [1.317, 3.285, 19.962], [4.795, 0.622, 20.374], [4.452, 1.886, 23.917], [0.953, 1.891, 23.917], [4.452, 3.111, 19.356], [6.159, 2.117, 19.937], [9.703, 3.184, 23.544], [2.705, 9.906, 22.159], [9.876, 6.663, 19.504], [6.2, 3.181, 23.544], [9.341, 2.189, 18.194], [0.953, 7.139, 23.918], [9.706, 8.433, 23.546], [6.106, 9.616, 19.892], [2.704, 1.933, 21.959], [5.934, 10.338, 17.98], [4.453, 0.519, 22.444], [4.451, 5.767, 22.438], [5.563, 9.023, 16.605], [6.206, 7.179, 21.955], [9.978, 4.725, 18.669], [7.949, 1.886, 23.916], [0.858, 6.689, 13.742], [6.955, 5.334, 14.127], [2.904, 4.341, 19.692], [7.954, 7.136, 23.911], [0.952, 5.772, 22.442], [6.031, 6.599, 19.404], [0.949, 4.333, 23.971], [7.965, 3.194, 20.226], [3.163, 4.72, 17.718], [4.547, 8.294, 19.885], [4.452, 4.327, 23.965], [8.031, 4.065, 18.382], [1.047, 2.054, 13.789], [9.709, 1.935, 21.961], [2.704, 8.431, 23.544], [10.062, 9.967, 17.908], [2.334, 7.173, 18.101], [1.228, 6.048, 20.263], [7.574, 0.515, 20.251], [7.952, 4.328, 23.967], [8.007, 5.866, 20.057], [9.706, 9.905, 22.158], [7.253, 8.154, 19.216], [7.476, 9.032, 16.141], [6.202, 4.653, 22.152], [2.536, 7.907, 19.888], [0.465, 0.68, 20.221], [4.455, 7.134, 23.911], [2.702, 7.182, 21.957], [9.714, 7.185, 21.958], [5.207, 7.214, 17.466], [7.952, 5.768, 22.44], [2.061, 9.655, 18.704], [2.7, 4.655, 22.156], [7.953, 0.517, 22.444], [4.455, 9.576, 23.969], [7.952, 9.577, 23.97], [0.956, 9.581, 23.974], [10.491, 5.052, 16.567], [6.962, 7.94, 10.926], [8.198, 0.732, 17.087], [4.939, 3.493, 17.13], [6.283, 5.026, 18.152], [8.115, 7.503, 14.629], [5.345, 1.952, 13.238], [10.427, 8.359, 14.367], [8.38, 3.44, 14.209], [9.797, 5.566, 14.648], [9.507, 1.418, 15.26], [6.729, 2.427, 17.993], [8.612, 4.257, 16.43], [8.921, 1.916, 11.995], [0.385, 8.481, 19.985], [4.516, 5.148, 15.276], [3.78, 8.974, 13.872], [1.146, 8.846, 16.653], [3.228, 2.76, 13.34], [4.203, 2.213, 15.47], [10.111, 0.052, 13.002]]}, "structure_after_r2SCAN": {"cell_angstrom": [10.5, 10.5, 29.0], "elements": "Si Si Si O O Si O Si O O O O O Si O Si O Si O O O Si O O Si O O O O O Si Si Si O Si Si O Si O O O O Si O Si O O O O O Si Si O O O Si Si O O O Si O O Si O O O O O O O O O O Hf O Hf Hf Hf O O Hf O O O O O O Hf Hf O Hf Hf O O Hf Hf O O Hf Hf Hf O O O Hf O Hf O Hf Hf O O O O O Hf O O Hf O O O O O O O O O O Hf O O O O O Hf O O Hf O O O Hf O Dy Dy O Nd O O Nd O O O O O O O Dy Dy Nd O Nd", "tags": "01111111100001010101110111110010001100111110011111000000000100001001011121112222112112211221212212122121211122121112112211112121121122212122222111111111111111111111", "positions_angstrom": [[6.223, 4.49, 6.394], [6.394, 4.263, 9.504], [8.589, 2.437, 10.47], [4.675, 5.442, 12.5], [0.91, 0.283, 15.265], [1.288, 5.683, 10.572], [0.958, 5.005, 9.145], [0.087, 10.002, 18.86], [0.257, 5.622, 11.796], [4.187, 0.811, 5.744], [7.568, 8.087, 5.845], [6.368, 3.982, 7.922], [7.666, 4.291, 5.646], [5.199, 5.92, 13.979], [9.73, 7.758, 7.326], [3.816, 10.44, 11.298], [4.166, 2.169, 7.938], [6.675, 9.341, 11.726], [9.373, 4.705, 7.581], [2.363, 7.237, 13.128], [2.886, 0.46, 12.497], [5.17, 1.469, 14.427], [4.89, 8.663, 6.199], [3.022, 8.524, 15.721], [0.348, 1.822, 15.098], [4.903, 4.208, 10.141], [0.422, 9.316, 11.321], [7.029, 10.472, 10.642], [3.679, 10.112, 8.037], [10.27, 10.38, 7.054], [7.505, 0.163, 9.111], [9.988, 9.17, 8.068], [6.169, 7.696, 6.654], [6.127, 0.39, 8.219], [6.195, 7.121, 9.703], [4.213, 5.424, 10.951], [9.416, 6.224, 5.297], [9.2, 7.764, 5.792], [9.8, 3.378, 9.976], [2.671, 4.914, 11.087], [7.689, 9.314, 12.962], [1.7, 7.181, 10.238], [1.458, 8.766, 10.228], [8.571, 9.499, 8.745], [10.389, 3.931, 8.593], [4.88, 10.388, 14.76], [8.418, 1.481, 9.165], [7.019, 5.742, 9.681], [2.955, 9.349, 10.5], [0.563, 3.174, 15.979], [9.216, 4.729, 5.95], [3.746, 9.859, 6.417], [6.428, 7.874, 8.278], [5.076, 3.48, 5.789], [2.205, 9.547, 5.877], [0.645, 10.102, 5.721], [0.906, 2.618, 6.051], [0.977, 9.071, 8.688], [0.717, 1.18, 5.249], [7.223, 3.307, 10.486], [3.995, 2.358, 6.318], [5.842, 6.102, 6.356], [2.51, 2.918, 5.926], [4.596, 0.791, 8.7], [4.366, 1.036, 10.261], [0.59, 2.769, 7.671], [10.373, 3.712, 5.375], [6.578, 1.936, 15.073], [10.183, 8.895, 5.026], [4.636, 6.765, 10.117], [5.052, 9.574, 12.0], [5.242, 7.546, 14.224], [9.25, 4.687, 21.808], [1.253, 6.158, 15.406], [3.065, 6.505, 16.362], [9.622, 6.979, 17.121], [0.501, 0.552, 22.101], [5.75, 8.46, 23.198], [2.246, 3.214, 23.201], [5.75, 9.934, 21.809], [3.866, 5.787, 19.987], [9.59, 2.604, 19.662], [5.75, 1.962, 21.616], [0.877, 3.336, 19.648], [4.351, 0.641, 20.035], [3.998, 1.917, 23.574], [0.5, 1.922, 23.574], [4.033, 3.131, 19.042], [5.738, 2.115, 19.583], [9.25, 3.216, 23.201], [2.251, 9.937, 21.815], [9.411, 6.713, 19.174], [5.747, 3.212, 23.2], [8.907, 2.21, 17.901], [0.5, 7.17, 23.574], [9.253, 8.464, 23.202], [5.665, 9.626, 19.578], [2.25, 1.964, 21.615], [5.528, 10.384, 17.682], [4.0, 0.55, 22.1], [3.998, 5.798, 22.094], [5.237, 9.049, 16.306], [5.753, 7.21, 21.612], [9.538, 4.758, 18.385], [7.496, 1.917, 23.572], [0.564, 6.653, 13.538], [6.731, 5.433, 14.063], [2.493, 4.34, 19.406], [7.501, 7.167, 23.567], [0.499, 5.803, 22.098], [5.602, 6.617, 19.093], [0.496, 4.364, 23.627], [7.507, 3.233, 19.888], [2.738, 4.772, 17.445], [4.101, 8.316, 19.591], [3.998, 4.358, 23.622], [7.593, 4.088, 18.038], [0.834, 2.177, 13.558], [9.256, 1.966, 21.617], [2.251, 8.462, 23.2], [9.687, 10.044, 17.521], [1.905, 7.237, 17.798], [0.762, 6.119, 19.934], [7.144, 0.53, 19.931], [7.498, 4.36, 23.623], [7.559, 5.9, 19.754], [9.252, 9.937, 21.814], [6.827, 8.176, 18.899], [7.166, 9.086, 15.947], [5.749, 4.684, 21.808], [2.087, 7.973, 19.58], [0.013, 0.73, 19.888], [4.001, 7.165, 23.567], [2.249, 7.214, 21.614], [9.261, 7.216, 21.615], [4.802, 7.272, 17.21], [7.499, 5.799, 22.096], [1.641, 9.717, 18.414], [2.247, 4.686, 21.812], [7.5, 0.548, 22.101], [4.002, 9.607, 23.625], [7.498, 9.609, 23.626], [0.502, 9.612, 23.631], [10.156, 4.999, 16.327], [6.806, 7.932, 10.944], [7.797, 0.786, 16.742], [4.492, 3.532, 16.828], [5.863, 5.067, 17.801], [7.915, 7.479, 14.602], [5.104, 1.967, 12.897], [10.142, 8.323, 14.208], [8.056, 3.432, 13.945], [9.523, 5.483, 14.359], [9.206, 1.529, 14.948], [6.298, 2.468, 17.638], [8.291, 4.22, 16.131], [8.836, 1.883, 11.95], [-0.102, 8.542, 19.608], [4.227, 5.216, 15.097], [3.435, 8.955, 13.657], [0.744, 8.816, 16.369], [2.965, 2.799, 12.977], [3.883, 2.297, 15.084], [9.929, -0.002, 12.983]]}, "notes_on_the_results": {"known_limit": "Where our DFT code holds a lanthanide's 4f shell in the core, it uses pslibrary's PAW files with an added f projector. That projector was set by agreement with VASP, so a repeat in VASP isn't wholly independent. "}, "run_times": ["melt and quench of 2 cells with the learned potential PET-MAD, 64 runs (164 atoms): 3,372 to 6,911 s each on 4 vCPUs (AMD EPYC).", "r²SCAN relaxation in our DFT code, 128 runs (164 atoms): 130 to 1,704 s each on 16 vCPUs (AMD EPYC, Intel Xeon).", "HSE06 single point in our DFT code, 4 runs (164 atoms): 450 to 790 s each on 16 vCPUs (AMD EPYC)."]}